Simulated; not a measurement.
{"formula": "Ti2V2C3", "space_group": "C2/m", "property": "surface energy and work function", "of": {"face": "(1 0 0)", "terminations": ["C, with Ti at 1.17 Å beneath it as cut", "Ti, with V at 0.23 Å beneath it as cut"]}, "method": {"name": "r²SCAN on a slab", "program": "dft", "known_error": "In our r²SCAN tests, work functions were 0.2 eV too low on average and up to 0.7 (37 faces of 16 crystals), and five elements' mean surface energies within 21% of measurement; compounds' are untested."}, "notes": ["The surface stress is rough: in our test on one face of a metal, it went from 0.8 to 1.9 N/m with the mesh and the thickness.", "The cut breaks 25.9 Ti–V (3.01 Å), 12.9 Ti–C (2.14 Å), 6.5 Ti–Ti (3.04 Å) and 6.5 V–C (2.01 Å) bonds per nm², for the two new faces together.", "The slab's two sides differ, so its energy and stress are their means, and any pair of numbers is in the order of the terminations.", "The slab is bare and stoichiometric. A learned potential (PET-OMat) chose its cut and starting positions, from which r²SCAN relaxed it, with its middle held. A reconstruction may have been missed, and no other thickness was tried."], "values": {"mean_surface_energy_J_per_m2": 3.56, "work_function_eV": [5.78, 4.61], "mean_tensile_surface_stress_averaged_over_directions_N_per_m": -1.0, "outer_atoms_move_out_from_slab_middle_A": [{"C": -0.18}, {"Ti": -0.12}]}, "structure": {"cell": {"a": 10.065, "b": 3.021, "c": 5.115, "beta": 104.05}, "sites": [["Ti", "4i", 0.3807, 0, 0.1331], ["V", "4i", 0.1425, 0, 0.3521], ["C", "2a", 0, 0, 0], ["C", "4i", 0.2478, 0, 0.7437]], "relaxed_in": "r²SCAN", "starting_structure": "a calculated one from the Alexandria database", "slab": {"atoms": 21, "thickness_A": 14.6, "surface_cell": {"a": 3.02, "b": 5.12, "gamma": 90.0}}}, "ground_state": {"method": "r²SCAN", "program": "dft", "energy_above_hull_meV_per_atom": 0, "magnetic_order": "none"}, "notes_on_the_results": {"notes": ["Another cut of this face gives 3.28 J/m²."]}, "run_times": {"this_property": ["The learned potential PET-OMat, first guess at the structure, which DFT may not use (7 atoms): 8 s on 4 vCPUs (AMD EPYC).", "The learned potential PET-OMat, screening and relaxations of candidate slabs, 3 runs (at most 112 atoms): from 25 s (1 face) to 3.0 min (15 faces) on 16 vCPUs, summing to 4.2 min.", "r²SCAN relaxation in a fixed cell (35 atoms, 42 k-points, cell with vacuum, 5 steps): 30 s on 16 vCPUs (AMD EPYC).", "r²SCAN single point, 2 runs: 23 s (7 atoms, 2,772 k-points) and 29 s (35 atoms, 90 k-points, cell with vacuum) on 16 vCPUs.", "r²SCAN single point (7 atoms, 2,790 k-points): 1.7 min on 4 vCPUs (Intel Xeon Platinum 8488C).", "r²SCAN relaxation in a fixed cell, 3 runs (cell with vacuum): from 25 s (21 atoms, 96 k-points, 6 steps) to 79 s (42 atoms, 48 k-points, 5 steps) on 16 vCPUs, summing to 2.6 min.", "r²SCAN single point, 5 runs: from 27 s (7 atoms, 2,772 k-points) to 1.8 min (42 atoms, 99 k-points, cell with vacuum) on 16 vCPUs, summing to 4.8 min.", "Together these used 3.6 vCPU-hours.", "These runs were for 4 cuts of its faces together."]}}